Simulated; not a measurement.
{"formula": "Cu2CdSnTe4", "space_group": "I-42m", "property": "point defect", "of": {"defect": "Cr on Sn's site"}, "method": {"name": "HSE06 supercell at one k-point, with the atoms held where r²SCAN+rVV10 left them after a search in PBEsol, and corrected for its size", "program": "VASP 6.6.1, with our DFT code for the band gap and the permittivities, our DFT code for the step to the valence-band top, and pydefect 0.10.1 for the correction", "known_error": "Twelve levels of V to Ni in five semiconductors, none an oxide or halide, lay 0.2 eV too near the valence band on average and up to 0.75. Any check of this hybrid's levels against measurement, here or in the notes, used r²SCAN's step from the supercell's highest filled level to the valence-band top. None was repeated with the hybrid's own step, which is used here. That step is calculated in our DFT code, and is taken to be the same in VASP."}, "notes": ["Where Cr has a partly filled d or f shell, its levels are less sure, since its structures and spins are r²SCAN's, and a hybrid too can misplace such a shell.", "Only the nearest neighbours are listed, so longer bonds may be left out.", "The remaining notes are on the crystal's structure and ground state.", "r²SCAN+rVV10 puts Cu's and Ag's filled d levels too high, so such a compound's gap is typically 0.6 to 1.1 eV too narrow, and can close.", "With spin–orbit coupling a gap in r²SCAN+rVV10 is usually too narrow, so it needn't be nearer the real one than the gap without."], "caution": "Some of these results are doubtful; see the notes after them.", "values": {"host_band_gap_eV": 0.71, "stable_charges": [0, -1], "transition_levels": [{"charges": "0/-1", "above_valence_band_eV": 0.22, "below_conduction_band_eV": 0.48}]}, "structure": {"cell": {"a": 6.218, "c": 12.299}, "sites": [["Cu", "4d", 0, 0.5, 0.25], ["Cd", "2a", 0, 0, 0], ["Sn", "2b", 0, 0, 0.5], ["Te", "8i", 0.2479, 0.2479, 0.358]], "relaxed_in": "r²SCAN+rVV10", "starting_structure": "a calculated one from the Materials Project"}, "ground_state": {"method": "r²SCAN+rVV10", "program": "our DFT code", "energy_above_hull_meV_per_atom": 12, "magnetic_order": "none"}, "notes_on_the_results": {"notes": ["Charges from +2 to −2 were calculated, in a supercell of 48 atoms whose images lie 11.6 Å apart. There, at one mean-value k-point, away from Γ, VASP relaxed 25 defect structures with PBEsol, and then, with r²SCAN+rVV10, the best at each charge that the defect held. A relaxation stops, often at its first step in the second functional, once it is predicted to gain under 4 meV more in the first or 8 meV in the second, and that gain is counted. One that runs out of steps may have up to 50 meV left. The size correction (after Kumagai and Oba) uses a static permittivity of 12.9 to 13.7 by axis, from our DFT code's perturbation theory with r²SCAN. That functional gives this crystal a direct gap of only 0.21 eV, so the permittivity is a rough one, from a coarse k-mesh that avoids the points of high symmetry.", "VASP then ran HSE06 on three of the defect's structures and on the perfect cell, with the atoms held. Those are the states that were stable in r²SCAN or might become so, and the hybrid hasn't tested any other charge. The valence-band top is the perfect cell's highest level, moved by HSE06's own step from its k-point to the true top, and the gap of 0.7 eV is HSE06's by our DFT code. Spin–orbit coupling is left out, and may narrow that gap by up to a few tenths of an eV. The step from the perfect cell's highest filled level to the valence-band top is 0.17 eV, by two HSE06 runs in our DFT code on r²SCAN+rVV10's structures: the perfect supercell at its one k-point, and the crystal's own cell on a k-mesh. Having only one k-point shifts that level, usually downwards through the exact exchange, and counting the step from it cancels that error.", "As the Fermi level rises through the gap, the defect's charge goes from 0 to −1. (0/−1) lies 0.22 eV above the valence-band top and 0.48 eV below the conduction-band bottom. No positive state was found to be stable in the gap.", "Counting from the valence-band top, the study from r²SCAN+rVV10's energies, in the same gap, has (0/−1) at 0.54 eV.", "At a charge of 0, with two unpaired electrons and 70% of the atoms' spin on one Cr, it has 4 Te at 2.64 Å, where Sn had 4 Te at 2.79 Å. At a charge of −1, with three unpaired electrons and 82% of the atoms' spin on one Cr, it has 4 Te at 2.66 Å, where Sn had 4 Te at 2.79 Å."]}, "run_times": {"this_property": ["Our DFT code, r²SCAN single point, 2 runs (8 atoms): 9 s (36 k-points) and 13 s (144 k-points) on 4 vCPUs (AMD EPYC).", "Our DFT code, r²SCAN single point with band energies, 4 runs (8 atoms): from 9 s (5×5×5 k-mesh, bands at 3 k-points) to 23 s (5×5×5 k-mesh, bands at 61 k-points) on 4 vCPUs (AMD EPYC), summing to 54 s.", "Our DFT code, HSE06 single point with band energies, 2 runs (8 atoms, 75 k-points): 79 s (bands at 2 k-points) and 1.8 min (bands at 3 k-points) on 16 vCPUs (AMD EPYC).", "Our DFT code, HSE06 single point (8 atoms, 75 k-points): 40 s on 16 vCPUs (AMD EPYC).", "Our DFT code, r²SCAN DFPT permittivity and Born charges with their ground state (8 atoms, 32 k-points): 8.8 min on 4 vCPUs (AMD EPYC).", "Our DFT code, r²SCAN DFPT Γ-point phonons with their ground state (8 atoms, 32 k-points): 29 min on 4 vCPUs (AMD EPYC).", "pydefect, finite-size charge corrections, 23 runs: 2 to 3 s each on 4 vCPUs, summing to 52 s.", "Our DFT code, HSE06 single point of the perfect supercell for the step to the valence-band top (48 atoms, 1 k-point): 16 s on 16 vCPUs (Intel Xeon).", "Our DFT code, HSE06 single point with band edges for the step to the valence-band top (8 atoms, 100 k-points): 32 s on 16 vCPUs (Intel Xeon).", "Its runs, timed or not, include those on the perfect crystal, and the semilocal search for the defect's structures."]}}